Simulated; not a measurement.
{"formula": "Zr2Cu2Zn15", "space_group": "R-3m", "property": "optical response and colour of a metal", "method": {"name": "r²SCAN", "program": "dft", "known_error": "In our tests on 21 metals, its reflectance near 633 nm missed the measured one by 4 percentage points in the median, but by 19 to 28 in copper, TiN and AuAl₂, and in an earlier test by 38 in VN."}, "notes": ["The spectrum is that of independent particles, without local fields or spin–orbit coupling. The free electrons' damping isn't calculated, but taken as 0.1 eV. The transitions between bands are smeared by 0.1 eV, and their lifetimes, which would smooth peaks and dips, are left out.", "A reflectance is a flat surface's at normal incidence, and the colour is that of its mirror reflection in daylight. They and ε are means over polarisations. The film is free-standing and has that mean ε, and the sunlight is AM1.5G. The sphere is far smaller than the wavelength, and a value for a range is a mean over photon energy. The dip is the lowest clear local minimum from 390 to 750 nm, and its place is only rough.", "The lowest plasmon is taken as the first energy at which ε₁ rises through zero with an ε₂ under 2, or under 5 if that zero is sharp. The strongest peak of energy loss can lie far higher. Over 8 eV ε₁ often grazes zero, so the plasmon can be many eV wide, and another zero could have counted. Its energy hasn't been tested against measurement."], "values": {"unscreened_plasma_energy_of_free_electrons_eV": 4.01, "least_unscreened_plasma_energy_over_polarisations_eV": 3.96, "polarisation_of_plasmon_and_onset": "none, as they are those of the mean ε", "lowest_plasmon_eV": 13.56, "interband_onset_eV": null, "reflectance_percent": {"450 nm": 48, "550 nm": 49, "633 nm": 53, "650 nm": 54}, "permittivity_at_633_nm": {"ε1": 0.43, "ε2": 20}, "dip_in_reflectance": {"wavelength_nm": 460, "reflectance_percent": 48}, "interband_ε2": {"0.5 eV": 80, "0.75 eV": 60, "1 eV": 35, "1.25 eV": 25, "1.5 eV": 23, "2 eV": 19, "3 eV": 22, "5 eV": 7.9}, "colour_CIELAB": {"L*": 76, "a*": 3, "b*": 1, "C*": 3}, "sunlight_absorbed_by_an_opaque_piece_percent": 41, "daylight_through_a_10_nm_film_percent": 24, "width_of_hyperbolic_range_eV": 0.0, "absorption_of_a_small_sphere_in_water_um2_per_um3": {"400 to 700 nm": 12, "700 to 1350 nm": 5.4}, "mean_interband_ε2_from_800_to_2500_nm": 42}, "structure": {"cell": {"a": 8.632, "c": 12.73}, "sites": [["Zr", "6c", 0, 0, 0.3341], ["Cu", "6c", 0, 0, 0.1015], ["Zn", "9d", 0.5, 0, 0.5], ["Zn", "18f", 0.2947, 0, 0], ["Zn", "18h", 0.1627, 0.8373, 0.4837]], "relaxed_in": "r²SCAN", "starting_structure": "a calculated one from the Alexandria database"}, "ground_state": {"method": "r²SCAN", "program": "dft", "energy_above_hull_meV_per_atom": 21, "magnetic_order": "none"}, "notes_on_the_results": {"notes": ["The free electrons' plasma energy is 4.01 eV (4.0 across c and 4.1 along c). The mean ε₁ first rises through zero at 1.62 eV, but with an ε₂ of 23 that is too damped to count as a plasmon. The lowest zero that is sharp, or has little loss, is the plasmon at 13.56 eV.", "Up to 8 eV, the mean ε₂ of the transitions between bands has a local peak of 25 at 3.4 eV. It is already over 1 at 0.3 eV, the lowest energy that is looked at, so no onset is given. A clear window, in which it stays under 1 just above the plasmon, is looked for only where the plasmon lies under 5 eV.", "At 633 nm, depending on the polarisation, it reflects 54% across c and 52% along c, a contrast of 2 points.", "The absorption of a small sphere of it in water has no strong, clear peak between 0.5 and 5 eV, but rises to 51 μm² per μm³ by 5 eV. The sphere's plasmon needs ε₁ near −3.5 and a small ε₂.", "From 1.48 eV to 1.87 eV, ε₁ is negative for one polarisation and positive for another, and that is the widest of several such stretches. But to count as hyperbolic it has to be larger in size than ε₂ in both, and no such range is 0.05 eV wide. Within that stretch it comes nearest at 1.72 eV, where ε is 1.9 + 23i across c and −2.9 + 22i along c."]}, "run_times": {"this_property": ["r²SCAN single point with independent-particle optics (19 atoms, 200 k-points, 216 bands, k·p interpolation between the k-points): 3.2 min on 4 vCPUs (AMD EPYC)."]}}